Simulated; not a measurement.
{"formula": "AgCrZrS4", "space_group": "P2/m", "property": "altermagnetism and spin splitting", "method": {"name": "r²SCAN", "program": "dft", "known_error": "Its classing of a given order agreed with a second analysis for all 137 antiferromagnets in our tests, so it is as sure as the calculated order and structure."}, "notes": ["The remaining notes are on the crystal's structure and ground state.", "r²SCAN can choose the wrong magnetic order, or give one to a crystal that really has none."], "caution": "The crystal's structure or ground state is in some doubt; see the notes after the results.", "values": {"is_altermagnet": false, "largest_spin_moment_within_a_sphere_μB": 2.76}, "structure": {"cell": {"a": 6.148, "b": 3.624, "c": 12.825, "beta": 87.83}, "sites": [["Ag", "1a", 0, 0, 0], ["Ag", "1h", 0.5, 0.5, 0.5], ["Cr", "2m", 0.0293, 0, 0.7457], ["Zr", "2n", 0.5124, 0.5, 0.7536], ["S", "2m", 0.2932, 0, 0.3596], ["S", "2m", 0.3368, 0, 0.8664], ["S", "2n", 0.1329, 0.5, 0.1473], ["S", "2n", 0.1836, 0.5, 0.6392]], "relaxed_in": "r²SCAN", "starting_structure": "a calculated one from the Materials Project"}, "ground_state": {"method": "r²SCAN", "program": "dft", "energy_above_hull_meV_per_atom": 33, "magnetic_order": "antiferromagnetic"}, "notes_on_the_results": {"notes": ["In the calculated order, spins are parallel out to 3.62 Å, and opposed in all of the Cr–Cr pairs at 6.15 Å and in all at 6.33 Å. The real crystal's pattern can be another.", "It isn't an altermagnet, since a translation takes one spin's atoms to the other's, which makes the two spins' bands the same at every k-point. None of the orders that were searched is one.", "The remaining notes are on the crystal's structure and ground state.", "Another structure of this formula, one from the Materials Project in space group Imma, lies 27 meV per atom below the crystal.", "Without a U, the gap in r²SCAN of a compound with moments on an open d shell can be several times too narrow."]}}